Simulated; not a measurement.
{"formula": "AgCu2PS4", "space_group": "Pmn2_1", "property": "point defect", "of": {"defect": "Mg on Cu's site"}, "method": {"name": "HSE06 supercell at one k-point, with the atoms held where r²SCAN left them after a search in PBEsol, and corrected for its size", "program": "VASP 6.6.1, with our DFT code for the band gap and the permittivities, and pydefect 0.10.1 for the correction", "known_error": "Twenty donors' levels were 0.13 eV from measured ones on average, but the eight deeper than 0.1 eV were 0.3 off and the worst 1.2."}, "notes": ["Charges from +1 to −1 were calculated, in a supercell of 64 atoms whose images lie 11.6 Å apart. There, at one mean-value k-point, away from Γ, VASP relaxed ten defect structures with PBEsol, and then, with r²SCAN, the best at each charge that the defect held. A relaxation stops, often at its first step in the second functional, once it is predicted to gain under 4 meV more in the first or 8 meV in the second, and that gain is counted. One that runs out of steps may have up to 50 meV left. The size correction (after Kumagai and Oba) uses a static permittivity of 9.3 to 9.8 by axis.", "This Mg has its usual valence at a charge of +1, so at −1 the last electrons may be trapped on the host's atoms beside it, or lie in its own 3s shell. Only the nearest neighbours are listed, so longer bonds may be left out.", "The remaining notes are on the crystal's structure and ground state.", "r²SCAN puts Cu's and Ag's filled d levels too high, so such a compound's gap is typically 0.6 to 1.1 eV too narrow, and can close."], "caution": "Some of these results are doubtful; see the notes after them.", "values": {"host_band_gap_eV": 2.42, "stable_charges": [1, -1], "transition_levels": [{"charges": "+1/-1", "above_valence_band_eV": 2.07, "below_conduction_band_eV": 0.35}]}, "structure": {"cell": {"a": 7.634, "b": 6.267, "c": 6.176}, "sites": [["Ag", "2a", 0, 0.1481, 0], ["Cu", "4b", 0.2486, 0.3189, 0.501], ["P", "2a", 0, 0.813, 0.5087], ["S", "2a", 0, 0.1344, 0.5936], ["S", "2a", 0, 0.7789, 0.1741], ["S", "4b", 0.2204, 0.6624, 0.6334]], "relaxed_in": "r²SCAN", "starting_structure": "a calculated one from the Materials Project"}, "ground_state": {"method": "r²SCAN", "program": "our DFT code", "energy_above_hull_meV_per_atom": 0, "magnetic_order": "none"}, "notes_on_the_results": {"notes": ["VASP then ran HSE06 on three of the defect's structures and on the perfect cell, with the atoms held. Those are the states that were stable in r²SCAN or might become so, and the hybrid hasn't tested any other charge. The valence-band top is the perfect cell's highest level, moved by r²SCAN's step from its k-point to the true top, and the gap of 2.4 eV is HSE06's by our DFT code.", "As the Fermi level rises through the gap, the defect's charge goes from +1 to −1. (+1/−1) lies 2.07 eV above the valence-band top and 0.35 eV below the conduction-band bottom. It takes more than one electron at once (negative U), and there the charge 0 lies 0.10 eV higher.", "Counting from the valence-band top, the study from r²SCAN's energies, in the same gap, has (+1/−1) at 1.98 eV.", "At a charge of +1, it has 4 S at 2.40 to 2.43 Å, where Cu had 4 S at 2.28 to 2.31 Å. At a charge of −1, it has 4 S at 2.31 to 2.48 Å, where Cu had 4 S at 2.28 to 2.31 Å, and one S atom has moved 0.7 Å off its site.", "HSE06 often makes so wide a gap too narrow, by a few tenths of an eV or, in the widest, by over 2 eV, so levels may lie further from one edge or both than is given, and one just inside the true gap may be missed."]}, "run_times": {"this_property": ["Our DFT code, r²SCAN single point (16 atoms, 36 k-points): 14 s on 4 vCPUs (AMD EPYC).", "Our DFT code, HSE06 single point with band energies (16 atoms, 36 k-points, bands at 4 k-points): 96 s on 16 vCPUs (AMD EPYC).", "Our DFT code, r²SCAN single point with band energies (16 atoms, 64 k-points, bands at 4 k-points): 18 s on 4 vCPUs (AMD EPYC).", "Our DFT code, r²SCAN DFPT Γ-point phonons, permittivity and Born charges with their ground state (16 atoms, 54 k-points, 54-point k-mesh for the density and further k-points of its own for the field's response): 81 s on 16 vCPUs (AMD EPYC).", "pydefect, finite-size charge corrections, 17 runs: 2 to 3 s each on 4 vCPUs, summing to 35 s.", "Its runs, timed or not, include those on the perfect crystal, and the semilocal search for the defect's structures."]}}